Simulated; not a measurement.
{"formula": "SbAs3Se6", "space_group": "P2_1/m", "property": "Seebeck coefficient against doping and temperature", "of": {"carriers": "holes"}, "method": {"name": "Boltzmann equation at a constant relaxation time, on HSE06's bands with spin–orbit coupling, as our own script fitted them to its levels and r²SCAN's", "program": "The DFT code and BoltzTraP2 26.3.1", "known_error": "In our tests on 16 doped crystals with gaps under 1 eV in r²SCAN, it missed 66 measured coefficients by 20 μV/K in the median, and nine in ten by under 70. Our checks add no k-points between the lines that a note describes, so a value can occasionally be off by several times what they show, above all where many bands cross near an edge, as in a supercell."}, "notes": ["Each mass is that of one parabolic band with as many holes and the same conductivity or Seebeck coefficient. Those are of the holes alone, and count the undoped crystal's own among them.", "While one sign of carrier conducts, the coefficient depends on how the relaxation time changes with energy, and not on its length. The second set of values has scattering in proportion to the density of states, which in doped crystals missed measurements by more, nearly always falling short, and sometimes had the wrong sign.", "The highest power factor is sought among the dopings of 10¹⁷ to 10²¹ per cm³ that give the coefficient the carriers' own sign, and leave the Fermi level within 0.5 eV of the gap.", "Doping only moves the Fermi level in the static crystal's bands, which is crude at 10²¹ per cm³. Phonon drag and polarons are left out, and whether the crystal can be so doped or so heated isn't calculated.", "The remaining notes are on the crystal's structure and ground state.", "Without spin–orbit coupling, a narrow gap in r²SCAN+rVV10 of a compound of Sb, Te, Hg or Tl can be too wide as well as too narrow."], "caution": "Some of these results are doubtful; see the notes after them.", "values": {"net_doping_per_cm3": [1e+18, 1e+19, 1e+20, 1e+21], "seebeck_coefficient_microvolt_per_K": {"300 K": [542, 345, 161, 21], "600 K": [624, 426, 232, 66], "900 K": [253, 470, 282, 111]}, "seebeck_coefficient_with_scattering_by_density_of_states_microvolt_per_K": {"300 K": [483, 288, 114, 0], "600 K": [568, 373, 180, 21], "900 K": [-216, 392, 227, 57]}, "seebeck_coefficient_by_axis_microvolt_per_K": {"best conducting": {"300 K": [550, 353, 167, 19], "600 K": [628, 431, 236, 69], "900 K": [225, 474, 287, 117]}, "second": {"300 K": [526, 330, 146, 16], "600 K": [606, 409, 215, 45], "900 K": [364, 451, 259, 82]}, "third": {"300 K": [540, 345, 184, 54], "600 K": [674, 478, 287, 97], "900 K": [162, 513, 330, 140]}}, "conductivity_over_relaxation_time_1e18_per_ohm_m_s": {"300 K": [0.042, 0.41, 3.8, 20], "600 K": [0.031, 0.31, 2.9, 17], "900 K": [0.039, 0.23, 2.2, 16]}, "conductivity_over_relaxation_time_by_axis_1e18_per_ohm_m_s": {"best conducting": {"300 K": [0.081, 0.8, 7.7, 42], "600 K": [0.063, 0.62, 5.9, 37], "900 K": [0.082, 0.49, 4.6, 33]}, "second": {"300 K": [0.04, 0.4, 3.5, 15], "600 K": [0.026, 0.26, 2.4, 12], "900 K": [0.026, 0.18, 1.7, 10]}, "third": {"300 K": [0.004, 0.039, 0.34, 4.1], "600 K": [0.0037, 0.037, 0.37, 3.6], "900 K": [0.007, 0.036, 0.36, 3.3]}}, "undoped_seebeck_coefficient_microvolt_per_K": {"600 K": -397, "900 K": -290}, "undoped_seebeck_coefficient_with_scattering_by_density_of_states_microvolt_per_K": {"600 K": -706, "900 K": -489}, "undoped_seebeck_coefficient_by_axis_microvolt_per_K": {"best conducting": {"600 K": -432, "900 K": -318}, "second": {"600 K": -297, "900 K": -193}, "third": {"600 K": -354, "900 K": -245}}, "undoped_conductivity_over_relaxation_time_1e18_per_ohm_m_s": {"600 K": 0.0013, "900 K": 0.041}, "undoped_conductivity_over_relaxation_time_by_axis_1e18_per_ohm_m_s": {"best conducting": {"600 K": 0.0029, "900 K": 0.092}, "second": {"600 K": 0.00087, "900 K": 0.024}, "third": {"600 K": 0.00027, "900 K": 0.008}}, "undoped_carriers_of_each_sign_per_cm3": {"600 K": 1.1e+16, "900 K": 4.3e+17}, "fermi_level_below_the_valence_band_top_eV": {"300 K": [-0.1, -0.04, 0.04, 0.18], "600 K": [-0.26, -0.14, -0.01, 0.17], "900 K": [-0.44, -0.27, -0.09, 0.15]}, "conductivity_mass_in_electron_masses": {"300 K": [0.68, 0.68, 0.74, 1.4], "600 K": [0.91, 0.92, 0.97, 1.6], "900 K": [1.2, 1.2, 1.3, 1.8]}, "seebeck_mass_in_electron_masses": {"300 K": [1.5, 1.5, 1.5, 0.69], "600 K": [1.4, 1.4, 1.4, 1.1], "900 K": [1.4, 1.4, 1.4, 1.4]}, "highest_power_factor_over_relaxation_time_1e10_W_per_m_K2_s": {"300 K": 9.9, "600 K": 17, "900 K": 23}, "doping_at_that_power_factor_per_cm3": {"300 K": 1e+20, "600 K": 2e+20, "900 K": 4e+20}, "seebeck_coefficient_at_that_power_factor_microvolt_per_K": {"300 K": 158, "600 K": 177, "900 K": 177}, "gap_of_these_bands_eV": 0.91}, "structure": {"cell": {"a": 11.642, "b": 3.809, "c": 12.126, "beta": 107.32}, "sites": [["Sb", "2e", 0.1679, 0.25, 0.4781], ["As", "2e", 0.3645, 0.25, 0.947], ["As", "2e", 0.5882, 0.25, 0.6299], ["As", "2e", 0.9143, 0.25, 0.1488], ["Se", "2e", 0.14, 0.25, 0.9928], ["Se", "2e", 0.2532, 0.25, 0.2959], ["Se", "2e", 0.5602, 0.25, 0.8944], ["Se", "2e", 0.6041, 0.25, 0.437], ["Se", "2e", 0.7385, 0.25, 0.2149], ["Se", "2e", 0.984, 0.25, 0.6312]], "relaxed_in": "r²SCAN+rVV10", "starting_structure": "a calculated one from the Alexandria database"}, "ground_state": {"method": "r²SCAN+rVV10", "program": "dft", "energy_above_hull_meV_per_atom": 27, "magnetic_order": "none"}, "notes_on_the_results": {"notes": ["The bands are r²SCAN's, corrected by a fit to HSE06's own levels at 36 k-points. Near the edges the fit misses a point that is left out of it by about 4 meV, on average.", "The bands have a gap of 0.91 eV, against a gap of 0.62 eV in r²SCAN with spin–orbit coupling.", "Within 0.3 eV of their top, the valence bands have maxima at a point near k = (0.5, 0.16, −0.5) (2 valleys), at the zone-boundary point k = (0, 0, 0.5) (one valley, 0.10 eV lower), at a point near k = (0.19, 0.05, −0.47) (4 valleys, 0.28 eV lower) and at a point near k = (0.22, 0.21, −0.31) (4 valleys, 0.28 eV lower). Here k is in the reciprocal axes of the conventional cell. Valleys with a barrier of under 15 meV between them count as one. Where two bands cross, the interpolation can make the crossing look like a valley.", "The sums count the calculated bands' states within 1.2 eV of the band edges, with BoltzTraP2's limit on the Fermi function's argument (fd._FD_XMAX) set to 60. For the second set, our script finds the mean squared velocity at each energy in bins of 0.005 meV, on up to eight randomly shifted k-meshes.", "BoltzTraP2 interpolated the bands from 2,867 k-points that symmetry leaves distinct, and misses further points near the edges by about 1 meV. The crystal's lattice planes lie up to 11.6 Å apart, so each k-point near a band edge was put on a line of 16 across the zone, at right angles to those planes. As a check, the sums were repeated with lines of half as many, and with a Fourier series that is smoother from one line to the next, each time with other random shifts. That changes the given tables of Seebeck coefficients and conductivities by 2% or less, with a coefficient's size taken as at least 86 μV/K and at most 500.", "The undoped crystal's own electrons and holes change the coefficient by 10 μV/K or more up to 10¹⁸ per cm³ at 900 K, and the second set's often at heavier doping and lower temperature too. Those values hang on the gap, and on giving electrons and holes the same relaxation time.", "The undoped values hang on the gap, and the coefficient above all on the assumption that electrons and holes have the same relaxation time. At 600 K they hold only for a perfect crystal, since a real one's defects can outnumber so few carriers. At 300 K so few carriers cross the gap that they aren't given.", "The values without an axis are for grains of all orientations side by side. In so low a symmetry the axes are the conductivity's principal ones, which are found anew at each doping and temperature. It can conduct under 5% as well along the third as it does at best, so the coefficient there is of little use, and a few carriers of the other sign can set it."]}, "run_times": {"this_property": ["r²SCAN single point (20 atoms, 18 k-points): 13 s on 4 vCPUs (AMD EPYC).", "r²SCAN single point (20 atoms, 72 k-points): 13 s on 16 vCPUs (AMD EPYC).", "r²SCAN single point with band energies, 3 runs (20 atoms, 48 k-points): from 11 s (bands at 24 k-points) to 31 s (bands at 92 k-points) on 16 vCPUs (AMD EPYC), summing to 55 s.", "r²SCAN+SOC single point with band energies, 15 runs (20 atoms, 42 k-points): from 32 s (bands at 6 k-points) to 4.0 min (bands at 45 k-points) on 16 vCPUs, summing to 20 min.", "Gaussian-process model of a hybrid's correction to the bands, 3 runs: 3 to 5 s each on 4 vCPUs (AMD EPYC), summing to 12 s.", "HSE06+SOC single point with band energies, 5 runs (20 atoms, 15 k-points, bands at 6 k-points, light settings): 5.0 to 7.4 min each on 8 vCPUs, summing to 31 min.", "r²SCAN+SOC single point with band energies, 47 runs (20 atoms, 42 k-points): from 76 s to 12 min (both of those: bands at 51 k-points) on 16 vCPUs (Intel Xeon), summing to 2.5 h.", "BoltzTraP2, band interpolation and Boltzmann transport, 3 runs (20 atoms): from 32 s (16 bands, 1,443 irreducible k-points) to 84 s (15 bands, 2,867 irreducible k-points) on 4 vCPUs (AMD EPYC), summing to 3.2 min.", "BoltzTraP2, band interpolation and search for valleys (20 atoms, 15 bands, 508 irreducible k-points): 11 s on 4 vCPUs (AMD EPYC).", "Together these used 50 vCPU-hours."]}}